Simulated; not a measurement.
{"formula": "YTaO4", "space_group": "C2/c", "property": "point defect", "of": {"defect": "Zr on Y's site"}, "method": {"name": "r²SCAN supercell at one k-point, searched from several starting structures in PBEsol, corrected for its size, and set against HSE06's band edges", "program": "VASP 6.6.1, with our DFT code for the band edges and the permittivity, and pydefect 0.10.1 for the correction", "known_error": "Twenty donors' levels were 0.15 eV from measured ones on average, but the seven deeper than 0.1 eV were 0.4 off and the worst 1.4; formation energies were 0.5 eV off for Schottky and Frenkel pairs, nearly all in halides, and a like calculation of neutral oxygen vacancies was 0.8 eV off."}, "notes": ["Charges from +1 to −1 were calculated, in a supercell of 60 atoms whose images lie 9.8 Å apart. There, at one mean-value k-point, away from Γ, VASP relaxed nine defect structures with PBEsol, and then, with r²SCAN, the best at each charge that the defect held. A relaxation stops, often at its first step in the second functional, once it is predicted to gain under 4 meV more in the first or 8 meV in the second, and that gain is counted. One that runs out of steps may have up to 50 meV left. The size correction (after Kumagai and Oba) uses a static permittivity of 13 to 29 by axis.", "Where Zr has a partly filled d or f shell, its levels are less sure, since r²SCAN misplaces such a shell.", "Only the nearest neighbours are listed, so longer bonds may be left out. In such a compound of Ta, HSE06's gap may be too wide as well as too narrow, and the levels' depths err with it. The edges' error also passes into the formation energies of charged states, and of those with a shallow or localised carrier.", "The remaining notes are on the crystal's structure and ground state.", "In a wide-gap oxide of Ti, V, Nb, Ta, Mo or W, the gap in r²SCAN is typically 0 to 15% below the measured edge of absorption, by our tests."], "caution": "Some of these results are doubtful; see the notes after them.", "structure": {"cell": {"a": 6.99, "b": 10.966, "c": 5.06, "beta": 130.65}, "sites": [["Y", "4e", 0, 0.1314, 0.25], ["Ta", "4e", 0, 0.6018, 0.25], ["O", "8f", 0.1575, 0.2903, 0.6607], ["O", "8f", 0.2426, 0.4686, 0.2118]], "relaxed_in": "r²SCAN", "starting_structure": "a calculated one from the Materials Project"}, "values": {"host_band_gap_eV": 5.71, "stable_charges": [1, 0, -1], "transition_levels": [{"charges": "+1/0", "above_valence_band_eV": 4.72, "below_conduction_band_eV": 0.99, "kind": "electron localised at the defect"}, {"charges": "0/-1", "above_valence_band_eV": null, "below_conduction_band_eV": null}], "formation_energy_with_fermi_level_at_valence_band_top_eV": {"+1": -3.85, "0": 0.87, "-1": 6.38}, "formation_energy_with_fermi_level_in_mid_gap_eV": -1.0, "growth_for_these_energies": {"favours_the_defect": "most", "chemical_potentials_from_elements_at_0_K_eV": {"Zr": -2.61, "Y": -4.05}, "in_equilibrium_with": ["solid YTa₃O₉ from the Materials Project", "solid Ta₄O₅ (structure by analogy)", "solid ZrO₂ from the Materials Project"]}, "unpaired_electrons": {"+1": 0, "0": 1, "-1": 0}, "capture_of_a_carrier": {"charge_before": 0, "captures": "hole", "zero_phonon_line_eV": 4.72, "relaxation_energy_eV": 0.8, "mean_phonon_energy_meV": 72, "huang_rhys_factor": 11.2, "classical_barrier_to_nonradiative_capture_eV": 4.77, "emission_peak_if_radiative_eV": 3.92, "emission_width_at_300_K_eV": 0.6}}, "ground_state": {"method": "r²SCAN", "program": "our DFT code", "energy_above_hull_meV_per_atom": 0, "magnetic_order": "none"}, "notes_on_the_results": {"notes": ["Aligned by the mean electrostatic potential, HSE06's valence-band top lies 0.72 eV below r²SCAN's, and its conduction-band bottom 0.36 eV above r²SCAN's, whose gap is 4.63 eV with the supercell's settings. These values leave out spin–orbit coupling, which hardly changes the ground state's gap. Unless it is said below, a deep level stays put while those edges move, so its depth changes by that edge's shift.", "At the level (+1/0) the electron is localised on a single Zr (one with 8 O neighbours). Its energy is taken from the orbital that it fills, in the distorted cell with that orbital empty, since r²SCAN would spread it out, and moves with the conduction-band bottom from r²SCAN to HSE06. The level (0/−1) isn't settled, since if the localised electron comes out too deep, it comes out too near the conduction band. The crossing (+1/−1) doesn't depend on that, and lies 5.11 eV above the valence-band top.", "At a charge of +1, it has 8 O at 2.15 to 2.38 Å, where Y had 8 O at 2.29 to 2.45 Å. At a charge of −1, it has 8 O at 2.11 to 2.60 Å, where Y had 8 O at 2.29 to 2.45 Å. At a charge of 0 the defect has the localised electron. 76% of its orbital is on one Zr. The Zr's 8 bonds to O, of 2.15 to 2.38 Å, lengthen by between 0.01 and 0.10 Å.", "At a charge of 0 the defect can capture a hole from the valence-band top, which frees 4.72 eV. The atoms then move, by 1.4 amu^½ Å in mass-weighted distance, and give 0.80 eV to phonons, so the emission peaks at 3.92 eV. Of that relaxation, 0.37 eV is the correction for the cell's size, mostly for the ions' polarisation beyond it. The motion and its forces are only those within the cell. By the forces that set off that motion, the phonons' mean energy is 72 meV, and so the Huang–Rhys factor is 11. That makes the band 0.57 eV wide at half its height in the cold, and 0.60 eV at 300 K. The two states' parabolas cross 4.8 eV up, which is the classical barrier to capture without light. Any error in HSE06's gap passes into these energies. Stiff modes rule the phonons' mean energy, so the Huang–Rhys factor is a lower bound. The hole is taken from its band's edge, though by this method it first traps itself in this crystal, by 0.46 eV, which would lower the zero-phonon line by as much. In our tests in GaN, this method's emission peaks were 0.15 to 0.9 eV too low.", "By this method an electron also traps itself in the perfect crystal, by 0.62 eV, so no more than the rest of its depth binds it to the defect.", "These numbers aren't settled, and are only for information. Counted from the valence-band top, the runs put the level (0/−1) at 5.51 eV.", "O₂ is taken as no richer than at 1000 K and 1 bar, and all else is at 0 K. With the Fermi level less than 3.85 eV above the valence-band top its energy is below zero, so it would form until it had pushed the Fermi level back.", "Another form of this crystal is 4 meV per atom lower, so this one may be unstable to a distortion that this supercell can't hold."]}, "run_times": {"this_property": ["Our DFT code, r²SCAN single point (12 atoms, 75 k-points): 8 s on 4 vCPUs (AMD EPYC).", "Our DFT code, HSE06 single point with band energies (12 atoms, 45 k-points, bands at 4 k-points): 39 s on 16 vCPUs (AMD EPYC).", "Our DFT code, r²SCAN single point with band energies (12 atoms, 147 k-points, bands at 4 k-points): 11 s on 4 vCPUs (AMD EPYC).", "Our DFT code, r²SCAN DFPT Γ-point phonons, permittivity and Born charges with their ground state (12 atoms, 75 k-points, further k-points of its own for the field's response): 18 s on 16 vCPUs (AMD EPYC).", "pydefect, finite-size charge corrections, 16 runs: 2 to 4 s each on 4 vCPUs (AMD EPYC), summing to 43 s.", "Its runs, timed or not, include those on the perfect crystal, and any on an element, but not those behind its hull of competing phases."]}}